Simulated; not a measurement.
{"formula": "Li5ScCl8", "space_group": "Cmmm", "property": "relaxed structure and formation energy", "method": {"name": "r²SCAN", "program": "dft", "known_error": "On oxides and halides in our tests, it missed measured formation enthalpies by 0.07 eV per atom and volumes by 1% on average. Its competing phases and elements may have used any of our builds. Put on one zero, their energies agreed within 0.13 meV per atom in nine of ten, but about one magnetic run in fifty ended in another state."}, "notes": ["A learned potential took the relaxation's first steps, and DFT finished it. No distortion of lower symmetry was looked for, except any that an order of spins or orbitals brings, so the crystal may be unstable against one.", "The hull is built from a list of measured and predicted phases of these elements, in the same method. Most of those were relaxed by a learned potential and then loosely by DFT, which in a few left the potential's cell as it was.", "In our tests the cohesive energies of 22 transition metals missed by 0.4 eV per atom on average, and a compound carries its elements' errors in proportion.", "A label such as Li1 counts that element's sites, in the structure's order.", "The formation energy is relative to bcc Li, hcp Sc (ferromagnetic in r²SCAN, unlike the real metal; the moments lower that metal by about 40 meV per Sc atom) and Cl₂ molecules.", "Our list of phases has no other structure of this formula, so none was compared.", "The gap of a halide in r²SCAN is typically 25 to 35% too narrow, by our tests."], "values": {"formation_energy_eV_per_atom": -2.175, "energy_above_hull_meV_per_atom": 3, "cohesive_energy_eV_per_atom": 3.77, "band_gap_eV": 4.4, "gap_is_direct": false, "least_direct_gap_eV": 4.47, "density_g_per_cm3": 2.19, "volume_Å3_per_atom": 19.71, "magnetic_order": "none", "dimensions_of_bonding": 3, "is_polar": false, "nearest_neighbours_Å": {"Li–Cl": 2.48, "Sc–Cl": 2.48}, "neighbours": {"Li1": "6 Cl (2 at 2.51 and 4 at 2.56 Å) [LiCl₆ octahedron, angles 85 to 95°]", "Li2": "6 Cl (2 at 2.48, 2 at 2.59 and 2 at 2.70 Å) [LiCl₆ octahedron, angles 83 to 96°]", "Sc": "6 Cl (4 at 2.48 and 2 at 2.49 Å) [ScCl₆ octahedron]", "Cl1": "5 Li (4 at 2.48 and 1 at 2.51 Å)", "Cl2": "1 Sc at 2.49 Å and 4 Li at 2.70 Å", "Cl3": "1 Sc at 2.48 Å and 3 Li (1 at 2.56 and 2 at 2.59 Å)"}, "shortest_distances_of_other_pairs_Å": {"Li–Li": 3.35, "Li–Sc": 3.66}, "lowest_mixture_of_other_formulas": [{"formula": "LiCl", "space_group": "Fm-3m", "share_of_atoms": 0.714, "formation_energy_eV_per_atom": -2.071, "structure_is_from": "the Materials Project"}, {"formula": "ScCl3", "space_group": "R-3", "share_of_atoms": 0.286, "formation_energy_eV_per_atom": -2.446, "structure_is_from": "the Materials Project"}], "energy_above_that_mixture_meV_per_atom": 3}, "structure": {"cell": {"a": 7.289, "b": 10.329, "c": 7.33}, "sites": [["Li", "2a", 0, 0, 0], ["Li", "8m", 0.25, 0.25, 0.2286], ["Sc", "2d", 0, 0, 0.5], ["Cl", "4i", 0, 0.2434, 0], ["Cl", "4j", 0, 0.2415, 0.5], ["Cl", "8o", 0.2382, 0, 0.2576]], "relaxed_in": "r²SCAN", "before_relaxation": {"source": "a calculated one, made by putting other elements into a structure from the Materials Project or the Crystallography Open Database and relaxing it with the learned potential PET-OMat", "space_group": "Cmmm", "cell": {"a": 7.354, "b": 10.34, "c": 7.353}, "sites": [["Li", "2a", 0, 0, 0], ["Li", "8m", 0.25, 0.25, 0.2275], ["Sc", "2d", 0, 0, 0.5], ["Cl", "4i", 0, 0.2435, 0], ["Cl", "4j", 0, 0.2413, 0.5], ["Cl", "8o", 0.2373, 0, 0.2573]]}}, "notes_on_the_results": {"notes": ["Through its 6 Cl, Li1 shares edges with 8 Li and 2 Sc. Through its 6 Cl, Li2 shares edges with 6 Li and 2 Sc, and corners with 6 Li (Li–Cl–Li 170 to 177°). Through its 6 Cl, Sc shares edges with 10 Li.", "No moments survive from a start with parallel spins.", "The band gap is indirect, from a point near k = (0, 0, 0.17) to the zone-boundary point k = (0, 1, 0.5). The least direct gap lies at a point near k = (0, 0.67, 0.5). Here k is in the reciprocal axes of the conventional cell."]}, "run_times": {"relaxation_and_ground_state": ["The learned potential PET-MAD, first guess at the structure, which DFT may not use (14 atoms): 9 s on 4 vCPUs (AMD EPYC).", "r²SCAN single point, 2 runs (14 atoms): 9 s (144 k-points) and 20 s (48 k-points, spin-polarised) on 4 vCPUs.", "r²SCAN relaxation (14 atoms, 48 k-points, 4 steps): 13 s on 4 vCPUs (AMD EPYC).", "r²SCAN single point with band energies, 3 runs (14 atoms, 48 k-points): from 5 s (bands at 20 k-points) to 28 s (bands at 54 k-points) on 4 vCPUs, summing to 40 s.", "Together these used 6.1 vCPU-minutes."]}}